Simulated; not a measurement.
{"formula": "YVO3", "space_group": "P2_1/c", "property": "magnetic ground state among collinear orders", "method": {"name": "r²SCAN+U (U = 1 eV on V)", "program": "dft", "known_error": "On oxides and halides with a U in our tests, it told rightly whether a magnet has a net moment or is an antiferromagnet in 158 of 184, missed measured ordered moments by 0.3 μB on average, and gave an order to 10 of 11 that really have none."}, "notes": ["The moments are spins alone, and a site's is that within a sphere whose radius is about 0.4 of its atom's shortest bond.", "A label such as V2 counts that element's sites, in the structure's order.", "In our tests on oxides, the gap in r²SCAN with a U missed measured ones by 0.5 eV on average, and was about as often too wide as too narrow.", "With a U, an order of the d orbitals can distort a crystal far more than it really does."], "caution": "Some of these results are doubtful; see the notes after them.", "values": {"magnetic_order": "antiferromagnetic", "kind_of_order_is_decided_in_this_method": true, "net_moment_μB_per_formula_unit": 0.0, "site_moments_μB": {"V2": [1.48, -1.48], "V1": [1.48, -1.48]}, "list_of_orders": [{"order": "the ground state's order (spins opposed in none of the V1–V2 pairs at 3.76 Å, all of the V2–V2 pairs at 3.87 Å and all of the V1–V1 pairs at 3.87 Å)", "energy_meV_per_magnetic_atom": -8.0}, {"order": "spins opposed in none of the V1–V2 pairs at 3.76 Å, half of the V2–V2 pairs at 3.87 Å and half of the V1–V1 pairs at 3.87 Å", "energy_meV_per_magnetic_atom": -5.1}, {"order": "parallel spins", "energy_meV_per_magnetic_atom": 0}, {"order": "spins opposed in all of the V1–V2 pairs at 3.76 Å, all of the V2–V2 pairs at 3.87 Å and all of the V1–V1 pairs at 3.87 Å", "energy_meV_per_magnetic_atom": 7.2}]}, "structure": {"cell": {"a": 7.526, "b": 5.284, "c": 5.652, "beta": 90.08}, "sites": [["Y", "4e", 0.2501, 0.0213, 0.4293], ["V", "2a", 0, 0, 0], ["V", "2b", 0.5, 0, 0], ["O", "4e", 0.0561, 0.1954, 0.6898], ["O", "4e", 0.2502, 0.6117, 0.5394], ["O", "4e", 0.4417, 0.185, 0.7016]], "relaxed_in": "r²SCAN+U (U = 1 eV on V)", "starting_structure": "a measured one from the Crystallography Open Database"}, "measured": ["The measured magnetic order is antiferromagnetic, in a G-type pattern, at 10 K, by neutron diffraction, on a single crystal (Reehuis et al., arXiv:cond-mat/0604305, 2006).", "The measured ordered moment of its V atoms is 1.72 μB, at 10 K, by neutron diffraction, on a single crystal (Reehuis et al., arXiv:cond-mat/0604305, 2006).", "A real order can be non-collinear, or repeat over a longer distance than any of the few arrangements that are calculated.", "An ordered moment that is measured by neutrons includes the orbital part, and in an antiferromagnet is lowered by zero-point fluctuations of the spins, while a calculated one is the spin within a sphere."], "ground_state": {"method": "r²SCAN+U", "program": "dft", "energy_above_hull_meV_per_atom": 0}, "notes_on_the_results": {"notes": ["By their coarse meshes of k-points, the list's energies can be several meV off. The list's structure is the one to which the ground state's order relaxed, which favours that order. Once they have relaxed too, others can lie far closer to it.", "The crystal's structure is within 0.1 Å of space group Pnma.", "The crystal's relaxation began in space group Pnma with 20 atoms in the primitive cell, and didn't keep that symmetry.", "Spins are parallel out to 3.76 Å, and opposed in all of the V1–V1 pairs at 3.87 Å and in all of the V2–V2 pairs at 3.87 Å. The spins form alternating (001) layers, 2.8 Å apart. The pairs that O bridges at over 140° are V–O–V at 3.76 Å (143°), all parallel; and V–O–V at 3.87 Å (144 to 145°), all opposed.", "This is the lowest state found from 38 collinear starts. The list's distances and energies, per V, are from rougher runs with fewer k-points, on one structure close to the final one. With the two compared states relaxed and with the full k-points, this state lies 4.8 meV per V below parallel spins. The comparison of the orders took in three patterns of the longer V–O bonds within the crystal's VO₂ sheets, which hold its axes of 5.652 and 5.284 Å and lie 3.76 Å apart. Started afresh with the longer bonds lying nearer to the axis of 5.652 Å in every sheet, and then relaxed, the orders end at these energies in meV per V above this state: parallel spins, +4.8; opposed sheets (A type), +6.9; spins opposed only within the sheets (C type), +15.3; all neighbours opposed (G type), +12.9. Started afresh with the longer bonds lying nearer to each of those axes in turn, from sheet to sheet, and then relaxed, the orders end at these energies in meV per V above this state: parallel spins, +7.3; opposed sheets (A type), +17.1; spins opposed only within the sheets (C type), 0; all neighbours opposed (G type), +14.5. Started afresh with the longer bonds lying nearer to the axis of 5.284 Å in every sheet, and then relaxed, the orders end at these energies in meV per V above this state: parallel spins, +39; opposed sheets (A type), +29; spins opposed only within the sheets (C type), +19.3; all neighbours opposed (G type), +12.2. The comparison of the orders is with the lowest parallel spins, whose long bonds lie otherwise than this state's, so their difference isn't a coupling of the spins alone. The list leaves out further states.", "The electrons with a U may settle in several states, and this is the lowest that a search found in this cell. The orbitals with a U have less symmetry than the starting structure, and the atoms were free to follow."]}}